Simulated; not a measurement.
{"formula": "CsLuUS5", "space_group": "Cmcm", "property": "electric field gradients and quadrupole couplings", "method": {"name": "r²SCAN+rVV10", "program": "dft", "known_error": "In our tests on 74 crystals, none a known magnet or with a U, 83 quadrupole couplings lay typically 10% from the measured ones, but small ones can be far off, and in four salts with nearly degenerate d orbitals Fe's Mössbauer splittings were mostly 1.6 to 3 times too large."}, "notes": ["The gradients are for atoms at rest. Vzz is the tensor's principal value of largest size. A coupling is the size of eQVzz/h, for the isotope's tabulated quadrupole moment Q (Stone, IAEA, INDC(NDS)-0833, 2021). A site's number counts its element's sites in the structure's order.", "Spin–orbit coupling is left out, which can move the gradients at and beside Lu and U. In our tests it moved some heavy elements' by next to nothing, and Bi's in Bi₂Se₃ by over half.", "The gradients are those of the magnetic state, whose order, uneven filling of the orbitals or slight distortion can give a site a gradient or an asymmetry that the structure's symmetry forbids. Where it makes a site's atoms differ, the largest is given. An NQR line leaves out the hyperfine field of that order, which would split it.", "The remaining notes are on the crystal's structure and ground state.", "A partly filled 5f shell has several states in r²SCAN, and a calculation can end in one that is up to 0.1 eV per atom above the lowest, with another gap and another ranking of the magnetic orders.", "The ground state's moments on uranium are the spins alone, without the orbital moments that spin–orbit coupling brings. The real moments on uranium, and their order, may be quite different, or they may vanish.", "r²SCAN puts the filled 5f levels of uranium too high and the empty ones too low, so the real gap may be much wider than r²SCAN's.", "r²SCAN+rVV10 can choose the wrong magnetic order, or give one to a crystal that really has none."], "caution": "The crystal's structure or ground state is in some doubt; see the notes after the results.", "structure": {"cell": {"a": 3.942, "b": 20.894, "c": 10.369}, "sites": [["Cs", "4c", 0, 0.1615, 0.25], ["Lu", "4a", 0, 0, 0], ["U", "4c", 0, 0.3816, 0.25], ["S", "4c", 0, 0.9755, 0.25], ["S", "8f", 0, 0.2003, 0.6494], ["S", "8f", 0, 0.4137, 0.5118]], "relaxed_in": "r²SCAN+rVV10", "starting_structure": "a calculated one, made by putting other elements into a structure from the Materials Project or the Crystallography Open Database and relaxing it with the learned potential PET-OMat"}, "values": {"sites": {"Cs": {"Vzz_1e21_V_per_m2": 5.62, "asymmetry": 0.55, "isotope": "133Cs", "quadrupole_coupling_size_MHz": 0.466, "highest_NQR_line_MHz": 0.097}, "Lu": {"Vzz_1e21_V_per_m2": 9.03, "asymmetry": 0.66, "isotope": "175Lu", "quadrupole_coupling_size_MHz": 762, "highest_NQR_line_MHz": 156}, "U": {"Vzz_1e21_V_per_m2": null}, "S1": {"Vzz_1e21_V_per_m2": 1.3, "asymmetry": 0.3, "Vzz_axis": "along b", "isotope": "33S", "quadrupole_coupling_size_MHz": 2.19, "highest_NQR_line_MHz": 1.11}, "S2": {"Vzz_1e21_V_per_m2": 23.9, "asymmetry": 0.03, "Vzz_axis": "towards a neighbouring S", "isotope": "33S", "quadrupole_coupling_size_MHz": 40.1, "highest_NQR_line_MHz": 20.0}, "S3": {"Vzz_1e21_V_per_m2": -1.66, "asymmetry": 0.68, "Vzz_axis": "at 51° to its shortest bond (to Lu)", "isotope": "33S", "quadrupole_coupling_size_MHz": 2.78, "highest_NQR_line_MHz": 1.49}}}, "ground_state": {"method": "r²SCAN+rVV10", "program": "dft", "energy_above_hull_meV_per_atom": 0, "magnetic_order": "antiferromagnetic"}, "notes_on_the_results": {"notes": ["In 10²¹ V/m², Vzz comes out as −24.3 (asymmetry 0.03) at U. That isn't given as a value, since the f shell may be partly filled, and this calculation can't be relied on for which of its orbitals are filled.", "By Löwdin's projections, S1's p orbital along the axis of Vzz holds 1.52 electrons, and the two across it 1.55 each on average; S2's p orbital along the axis of Vzz holds 1.04 electrons, and the two across it 1.61 each on average; S3's p orbital along the axis of Vzz holds 1.60 electrons, and the two across it 1.55 each on average. These counts move charge from anions to cations, so they compare only between sites with like neighbours, and to about 0.03 electron. In our tests such counts followed large changes of a gradient, but not always those of about 10%.", "The remaining notes are on the crystal's structure and ground state.", "The ground state's band edges weren't searched for again with spin–orbit coupling, so its gap with that may be too wide."]}, "run_times": {"this_property": ["r²SCAN+rVV10 single point with electric field gradients, with its SCF unconverged (32 atoms, 80 k-points, spin-polarised): 12 min on 16 vCPUs (AMD EPYC).", "r²SCAN+rVV10 single point with electric field gradients (32 atoms, 80 k-points, spin-polarised): 23 min on 32 vCPUs (Intel Xeon).", "r²SCAN+rVV10 single point, with its SCF unconverged (32 atoms, 80 k-points, spin-polarised): 9.7 min on 16 vCPUs (AMD EPYC).", "r²SCAN+rVV10 single point (32 atoms, 80 k-points, spin-polarised): 32 min on 32 vCPUs (Intel Xeon).", "Together these used 36 vCPU-hours."]}}